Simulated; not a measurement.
{"formula": "ZnWO4", "space_group": "P2/c", "property": "vacancy", "of": {"defect": "O vacancy", "site": ["O", "4g", 0.2832, 0.394, 0.0635], "charge": 0}, "method": {"name": "r²SCAN supercell, relaxed in a fixed cell", "program": "dft", "known_error": "In 25 pure metals the vacancy's energy was 0.3 eV from the measured one on average and up to 1.1 eV off, and O's in twelve oxides 0.8 eV and up to 1.9; no alloy or metallic compound was checked, and of magnetic compounds only two oxides, whose O vacancies were 0.3 and 0.9 eV too high."}, "notes": ["It is in a supercell of 96 atoms that repeats every 11.0 Å.", "In the compound the chemical potential of O is at most its element's, and wherever it is lower, the vacancy costs less by as much.", "Only the neutral defect was calculated, though in a crystal with a gap a charged one may cost less.", "An element's sites are numbered in the order in which the structure lists them.", "The values leave out spin–orbit coupling.", "The remaining notes are on the crystal's structure and ground state.", "In a wide-gap oxide of Ti, V, Nb, Ta, Mo or W, the gap in r²SCAN is typically 0 to 15% below the measured edge of absorption, by our tests."], "caution": "The crystal's structure or ground state is in some doubt; see the notes after the results.", "structure": {"cell": {"a": 4.675, "b": 5.725, "c": 4.912, "beta": 90.57}, "sites": [["Zn", "2e", 0, 0.1797, 0.25], ["W", "2f", 0.5, 0.683, 0.25], ["O", "4g", 0.2438, 0.124, 0.5969], ["O", "4g", 0.2832, 0.394, 0.0635]], "relaxed_in": "r²SCAN", "starting_structure": "a measured one from the Crystallography Open Database"}, "values": {"formation_energy_with_its_atom_put_in_its_element_eV": 5.24, "the_same_with_no_atom_moved_eV": 5.48, "element_as": "O₂ molecules", "change_of_net_moment_muB": 0.0}, "ground_state": {"method": "r²SCAN", "program": "dft", "energy_above_hull_meV_per_atom": 0, "magnetic_order": "none"}, "notes_on_the_results": {"notes": ["Of the sites that DFT relaxed, the cheapest is O2.", "Relaxing moves the nearest atoms: 2 W by 0.04 Å outwards on average; 1 Zn by 0.64 Å inwards. The distances that shorten by 0.4 Å or more, to under 3.6 Å, are 1 W–Zn from 3.50 to 3.04 Å, 1 W–Zn from 3.71 to 3.15 Å, 1 O–Zn from 3.95 to 3.52 Å and 1 O–Zn from 4.22 to 3.55 Å.", "The crystal's gap in r²SCAN is 3.29 eV, and the vacancy leaves 2.0 electrons in it, about 1.5 eV above the valence band.", "A learned potential (PET-OMat) gave DFT its first guesses. It also pushed the atoms around this vacancy to look for other minima, and the lowest that it reached in that way led DFT to the same energy as another starting structure. From the undistorted crystal, DFT reached the same energy. Also relaxed: O1, 0.38 eV higher (its largest move is Zn's 0.92 Å, its tightest new contact is W–Zn at 2.75 Å and its highest filled level lies about 1.7 eV above the valence band).", "The remaining notes are on the crystal's structure and ground state.", "Learned potentials relaxed some other structures of this formula and put them higher, and DFT didn't calculate them, so one may still be lower."]}, "run_times": {"this_property": ["The learned potential PET-OMat, relaxations of a supercell with a vacancy (95 atoms, 2 defect positions): 1.8 min on 16 vCPUs (AMD EPYC).", "r²SCAN relaxation in a fixed cell, 2 runs (95 atoms, 9 k-points, 20 steps): 54 s each on one H100 GPU.", "r²SCAN relaxation in a fixed cell, 4 runs (9 k-points): from 4.8 min (96 atoms, 4 steps) to 20 min (95 atoms, 15 steps) on 16 vCPUs, summing to 53 min.", "r²SCAN single point, 5 runs (95 atoms): from 4 s (9 k-points) to 12 s (9 k-points, spin-polarised) on one H100 GPU, summing to 47 s.", "r²SCAN single point, 7 runs (95 atoms, 9 k-points): from 39 s to 8.5 min (spin-polarised) on 16 vCPUs, summing to 27 min.", "r²SCAN single point, 3 runs: from 4 s (12 atoms, 72 k-points) to 40 min (95 atoms, 9 k-points, spin-polarised) on 4 vCPUs (Intel Xeon), summing to 40 min.", "Together these used 25 vCPU-hours and 2.6 min of an H100.", "Its runs, timed or not, include those on the perfect crystal, but not any shared ones behind its element's energy."]}}